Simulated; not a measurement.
{"formula": "Ni3V2O8", "space_group": "Cmce", "property": "relaxed structure and ground state", "method": {"name": "r²SCAN+rVV10", "program": "dft", "in_general": "The crystal is relaxed with density functional theory in a plane-wave PAW code, using r²SCAN+rVV10, with spin. That is r²SCAN, a meta-GGA functional, with the nonlocal rVV10 term for dispersion forces. DFT starts from a learned potential's guess (PET-MAD or PET-OMat) where that lies near the starting structure, and from the starting structure too where the guess goes far. A few collinear magnetic orders are tried wherever a moment survives, and the relaxation keeps the starting symmetry unless such an order lowers it. All this is at 0 K, for perfectly ordered crystals, without zero-point energy, spin–orbit coupling or a Hubbard U."}, "values": {"volume_Å3_per_atom": 10.41, "density_g_per_cm3": 4.98, "formation_energy_eV_per_atom": -2.008, "cohesive_energy_eV_per_atom": 5.65, "band_gap_eV": 2.0, "least_direct_gap_eV": 2.1, "magnetic_order": "ferrimagnetic", "net_spin_moment_μB_per_formula_unit": 2.0, "largest_atomic_spin_moment_μB": 1.6}, "structure": {"cell": {"a": 5.852, "b": 11.333, "c": 8.162}, "sites": [["Ni", "4a", 0, 0, 0], ["Ni", "8e", 0.25, 0.13, 0.25], ["V", "8f", 0, 0.1248, 0.6184], ["O", "8f", 0, -0.0002, 0.246], ["O", "8f", 0, 0.248, 0.2324], ["O", "16g", 0.2374, 0.1191, 0.4977]], "relaxed_in": "r²SCAN+rVV10", "starting_structure": "a measured one from the Crystallography Open Database", "before_relaxation": {"space_group": "Cmce", "cell": {"a": 5.933, "b": 11.385, "c": 8.239}, "sites": [["Ni", "4a", 0, 0, 0], ["Ni", "8e", 0.25, 0.131, 0.25], ["V", "8f", 0, 0.124, 0.62], ["O", "8f", 0, 0.001, 0.241], ["O", "8f", 0, 0.249, 0.233], ["O", "16g", 0.237, 0.121, 0.495]]}}, "measured": ["Measured at an unlisted temperature: a = 5.933 Å, b = 11.385 Å and c = 8.239 Å (Isasi, Journal of Alloys and Compounds 322, 89, 2001; COD 1526438). The relaxed volume is 2.7% smaller. In the measured cell, the relaxed fractional coordinates put every atom within 0.05 Å of its measured place."], "notes_on_the_results": {"notes": ["Relaxed Ni₃V₂O₈: space group Cmce, 26 atoms in the primitive cell, 10.41 Å³ per atom, 4.98 g/cm³", "Neighbours: Ni1 has 6 O (2 at 2.01 and 4 at 2.05 Å) [NiO₆ octahedron, angles 83 to 97°]. Ni2 has 6 O (2 at 1.99, 2 at 2.03 and 2 at 2.08 Å) [NiO₆ octahedron, angles 87 to 95°]. V has 4 O (2 at 1.70, 1 at 1.72 and 1 at 1.79 Å) [VO₄ tetrahedron]. O1 has 1 V at 1.79 Å and 3 Ni (1 at 2.01 and 2 at 2.08 Å). O2 has 1 V at 1.72 Å and 2 Ni at 1.99 Å. O3 has 1 V at 1.70 Å and 2 Ni at 2.03 and 2.05 Å. The shortest Ni–Ni distance is 2.91 Å, Ni–V 3.32 Å and V–V 3.43 Å.", "Formation energy: −2.008 eV per atom, from ferromagnetic fcc Ni (space group Fm-3m), bcc V (space group Im-3m) and O₂ molecules.", "Magnetism: undecided, since the lowest states are too close to rank with confidence. One has opposed spins and no net moment, and the results here are for another, which is ferrimagnetic, with a net moment of 2.00 μB per formula unit (μ₀M = 0.172 T). Spins are opposed in half of the Ni1–Ni2 pairs at 2.91 Å and in all of the Ni2–Ni2 pairs at 2.93 Å. The moments within atomic spheres, whose radii are about 0.4 of each atom's shortest bond and so grow with it, are Ni1 1.60; Ni2 ±1.60; V 0.04; O1 0.04; O3 0.05 and 0.00 μB.", "This is the lowest state found from 19 collinear starts. On the structure relaxed from parallel spins, rougher runs with fewer k-points give the states these energies in meV per Ni, by the share of pairs that are opposed: this order (half of Ni1–Ni2 at 2.91 Å, none of Ni1–Ni1 at 5.02 Å and all of Ni2–Ni2 at 5.04 Å), −2.0; half of Ni1–Ni2 at 2.91 Å, all of Ni1–Ni1 at 5.02 Å and all of Ni2–Ni2 at 5.04 Å, −2.0; half of Ni1–Ni2 at 2.91 Å, none of Ni1–Ni1 at 5.02 Å and none of Ni2–Ni2 at 5.04 Å, −1.1; parallel, 0; all of Ni1–Ni2 at 2.91 Å, none of Ni1–Ni1 at 5.02 Å and none of Ni2–Ni2 at 5.04 Å, +0.5. With each relaxed and with the full k-points, this state lies 2.2 meV per Ni below parallel spins. The list leaves out further states, from −1.0 up.", "Band gap (r²SCAN+rVV10): 2.00 eV, from the top of the valence bands at the zone-boundary point k = (0, 1, 0) in the majority spin to the bottom of the conduction bands at the zone-boundary point k = (0, 0, 0.5) in the other. The least direct gap within one spin is 2.10 eV, at a point near k = (0, 0, 0.42). Here k is in the reciprocal axes of the conventional cell."]}, "run_times": {"this_calculation": ["The learned potential PET-OMat, first guess at the structure, which DFT may not use (26 atoms): 10 s on 4 vCPUs (AMD EPYC).", "r²SCAN+rVV10 single point, 18 runs (spin-polarised): from 5 s (26 atoms, 24 k-points, light settings) to 35 s (26 atoms, 160 k-points) on 16 vCPUs, summing to 4.0 min.", "r²SCAN+rVV10 single point, 5 runs (26 atoms, 24 k-points, light settings): from 8 s to 17 s (spin-polarised) on 4 vCPUs (AMD EPYC), summing to 66 s.", "r²SCAN+rVV10 relaxation, 3 runs (26 atoms, spin-polarised): from 13 s (45 k-points, 6 steps) to 73 s (160 k-points, 5 steps) on 16 vCPUs, summing to 2.1 min.", "r²SCAN+rVV10 single point with band energies, 3 runs (26 atoms, 160 k-points, spin-polarised): from 22 s (bands at 17 k-points) to 47 s (bands at 11 k-points) on 16 vCPUs, summing to 92 s.", "Together these used 2.1 vCPU-hours."]}}